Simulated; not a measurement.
{"formula": "ZrCoIr", "space_group": "Imma", "property": "magnetic ground state among collinear orders", "method": {"name": "r²SCAN", "program": "dft", "known_error": "On metals of V to Ni other than oxides and halides in our tests, it told rightly whether a magnet has a net moment or is an antiferromagnet in 82 of 96, made strong magnets' net moments 14% too large on average, and gave moments to 13 of 22 that have no magnetic order. Its competing phases and elements may have used any of our builds. Put on one zero, their energies agreed within 0.13 meV per atom in nine of ten, but about one magnetic run in fifty ended in another state."}, "notes": ["The moments are spins alone, and a site's is that within a sphere whose radius is about 0.4 of its atom's shortest bond.", "The values with spin–orbit coupling rest on a further run, with no atom moved and the spins started along c. All the others leave it out.", "Moments that are too large can reverse the polarisation's sign, as they do in iron.", "r²SCAN puts the magnetic metals Cr, Fe and Co too low in energy beside many of their compounds, so one that has been made can seem unstable, most of all where that element is among its competing phases.", "In our tests r²SCAN made most magnetic metals' net moments too large, a few by over half. A weak moment can be several times too large, and even a large one may not be real."], "caution": "Some of these results are doubtful; see the notes after them.", "values": {"magnetic_order": "ferromagnetic", "kind_of_order_is_decided_in_this_method": true, "net_moment_μB_per_formula_unit": 1.77, "magnetisation_T": 0.44, "site_moments_μB": {"Zr": -0.06, "Co": 1.73, "Ir": 0.2}, "spin_polarisation_at_fermi_level_percent": -1, "with_spin_orbit": {"sizes_of_spin_moments_μB": {"Co": 1.72, "Ir": 0.2}, "net_spin_moment_μB_per_formula_unit": 1.77}, "without_it_on_the_same_k_points": {"sizes_of_spin_moments_μB": {"Co": 1.74, "Ir": 0.2}, "net_spin_moment_μB_per_formula_unit": 1.8}, "list_of_orders": [{"order": "parallel spins", "energy_meV_per_magnetic_atom": 0}, {"order": "spins opposed in none of the Co–Co pairs at 2.45 Å, 1/4 at 4.45 Å and half at 5.34 Å", "energy_meV_per_magnetic_atom": 15.0}, {"order": "spins opposed in none of the Co–Co pairs at 2.45 Å, half at 4.45 Å and all at 5.34 Å", "energy_meV_per_magnetic_atom": 30}, {"order": "spins opposed in none of the Co–Co pairs at 2.45 Å, all at 4.45 Å and none at 5.34 Å", "energy_meV_per_magnetic_atom": 53}, {"order": "spins opposed in all of the Co–Co pairs at 2.45 Å, none at 4.45 Å and none at 5.34 Å", "energy_meV_per_magnetic_atom": 95}]}, "structure": {"cell": {"a": 4.899, "b": 5.338, "c": 7.11}, "sites": [["Zr", "4e", 0, 0.25, 0.6196], ["Co", "4c", 0.25, 0.25, 0.25], ["Ir", "4a", 0, 0, 0]], "relaxed_in": "r²SCAN", "starting_structure": "a calculated one from the Alexandria database"}, "ground_state": {"method": "r²SCAN", "program": "dft", "energy_above_hull_meV_per_atom": 60}, "notes_on_the_results": {"notes": ["By their coarse meshes of k-points, the list's energies can be several meV off.", "The polarisation is averaged over about 0.1 eV, and is negative since it favours the minority spin.", "This is the lowest state found from 11 collinear starts. The list's distances and energies, per Co, are from rougher runs with fewer k-points, on the structure relaxed from parallel spins. With the two compared states relaxed and with the full k-points, the best other state of short period (spins opposed in none of the pairs at 2.45 Å, half at 4.45 Å and all at 5.34 Å) lies 29 meV per Co higher. An order that turns over less often, as with two layers up and two down, or unevenly, as with one spin in four, lies closer to parallel spins, at +15.4 meV per Co with the full k-points, but isn't counted as the best other state. The list leaves out further states, from +69 up."]}}